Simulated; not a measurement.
{"formula": "Li2CN2", "space_group": "I4/mmm", "property": "electronic permittivity and Born charges", "method": {"name": "HSE06 perturbation theory, with the ions held, on the structure from r²SCAN", "program": "dft", "known_error": "In our tests of HSE06 on 19 crystals without moments, the electronic permittivity was typically 2% from the measured one, and at worst 35% too low."}, "notes": ["The indices and the reflectance, at normal incidence, hold well below the gap and above the vibrations, and the polarisability is by Clausius and Mossotti's relation. A single permittivity is a mean over directions, and the single index and the reflectance follow from the mean electronic permittivity. The principal indices are listed lowest first, and the birefringence is their spread.", "Tensors have x along a and y in the plane of a and b, and a Born tensor is that of the atom at its site's listed position, with a row for each direction of the field.", "The structure's stability wasn't tested in HSE06.", "The remaining notes are on the crystal's structure and ground state.", "The gap in r²SCAN is typically 20 to 30% too narrow, by our tests."], "caution": "The crystal's structure or ground state is in some doubt; see the notes after the results.", "structure": {"cell": {"a": 3.656, "c": 8.705}, "sites": [["Li", "4d", 0, 0.5, 0.25], ["C", "2a", 0, 0, 0], ["N", "4e", 0, 0, 0.141]], "relaxed_in": "r²SCAN", "starting_structure": "a measured one from the Crystallography Open Database"}, "values": {"electronic_permittivity": 2.61, "refractive_index": 1.62, "principal_refractive_indices": [1.463, 1.463, 1.886], "birefringence": 0.424, "reflectance_below_the_gap": 0.056, "electronic_polarisability_Å3_per_formula_unit": 4.86, "electronic_permittivity_tensor": [[2.14, 0, 0], [0, 2.14, 0], [0, 0, 3.56]], "born_charges_e": [{"site": "Li", "mean": 1.05, "tensor": [[0.98, 0, 0], [0, 0.98, 0], [0, 0, 1.2]]}, {"site": "C", "mean": 1.5, "tensor": [[0, 0, 0], [0, 0, 0], [0, 0, 4.51]]}, {"site": "N", "mean": -1.8, "tensor": [[-0.98, 0, 0], [0, -0.98, 0], [0, 0, -3.46]]}]}, "ground_state": {"method": "r²SCAN", "program": "dft", "energy_above_hull_meV_per_atom": 0, "magnetic_order": "none"}, "notes_on_the_results": {"notes": ["The remaining notes are on the crystal's structure and ground state.", "Learned potentials relaxed some other structures of this formula and put them higher, and DFT didn't calculate them, so one may still be lower."]}, "run_times": {"this_property": ["HSE06 single point (5 atoms, 36 k-points): 4 s on 16 vCPUs (AMD EPYC).", "HSE06 DFPT permittivity and Born charges with their ground state (5 atoms, 36 k-points, further k-points of its own for the field's response): 11 s on 16 vCPUs (AMD EPYC).", "Together these used 4.0 vCPU-minutes."]}}